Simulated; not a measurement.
{"material": "amorphous Cu₄₃B₃₀Ni₁₆Zr₁₁", "nominal_atomic_percent": {"B": 30.0, "Cu": 43.0, "Ni": 16.0, "Zr": 11.0}, "how_its_cells_were_made": "The learned potential PET-MAD-S 1.6 cooled 6 melts of about 100 atoms (starting temperature 2900 to 3200 K) at 81 to 87 K/ps, with its pressure corrected to DFT's, to 45% of their starting temperature, and then to 300 K in a few ps. VASP, in r²SCAN at one k-point, without spin, then relaxed each glass's atoms and volume at 0 K. So fast a quench leaves more disorder than a real glass has, and the composition may really crystallise or unmix.", "cells": 6, "density": {"method": "The volume that VASP's r²SCAN gave after the learned potential's quench.", "known_error": "Against 31 measured amorphous metals it was 3% high on average, and its root-mean-square error in a change was 9%.", "g_per_cm3": 7.58}, "resistivity": {"method": "Calculated by the Kubo–Greenwood formula, in r²SCAN without spin, by our plane-wave PAW DFT code, at 500 eV on a shifted 3×3×3 mesh. The formula's delta function is broadened to a half-width of 0.1 eV at 1/e of its height. The cells' conductivities are averaged over the axes and then over the cells. The structure is VASP's relaxed one, with no thermal motion, so the temperature enters only by the Fermi function. Spin–orbit coupling, localisation beyond the cell, and a real sample's impurities, voids and surfaces are left out.", "known_error": "It narrowly missed our bar on 93 measured amorphous metals with under 40% of Mn, Fe and Co. It was about 10% low on average, and the root-mean-square error of the logarithm was 26% (32% among films), against 53% for one constant. By a split made afterwards, the 71 that are based on transition metals give 21% against 28%, with 83% of clearly different pairs in the right order, where our bar is 85%. All ten that measure over 300 µΩ cm came out at 0.4 to 0.7 of that. Only one of the 93 held nitrogen, and none was a boride or phosphide of an early transition metal.", "numerical_tests": "In tests on other cells, a 4×4×4 mesh moved seven resistivities by −2 to +7%. In PBEsol, 200 atoms moved three glasses' by about 1%, and raised a better conductor's by 19%. Our own sum on VASP's matrix elements agreed within 3% in three cells, in r²SCAN and PBEsol.", "cautions": ["Some of these results are doubtful; see the notes after them."], "at_300_k_microohm_cm": 170.0, "its_standard_error_over_the_cells": 5.0, "by_cell_microohm_cm": {"1": 176.0, "2": 163.0, "3": 192.0, "4": 175.0, "5": 159.0, "6": 160.0}, "at_other_broadenings_microohm_cm": {"0.05 eV": 192.0, "0.2 eV": 168.0, "0.4 eV": 166.0}, "notes_on_the_results": {"cautions": ["In cell 2, the program found no broadening at which the conductivity is level at 300 K.", "Among the checked alloys that were calculated at 100 to 200 µΩ cm, one constant did as well as this method (22%), so a small difference from another such alloy may not be real."]}}, "thermal_conductivity": {"method": "The electrons' part is from the same Kubo–Greenwood sums, in r²SCAN without spin, by our plane-wave PAW DFT code. The vibrations' part is by the harmonic theory of Allen and Feldman, in r²SCAN without spin, by our plane-wave PAW DFT code. That relaxed the atoms of cells 1 and 2 again, and found the force constants by perturbation theory, at 500 eV and Γ with the levels smeared by 0.2 eV. They were interpolated to 4×4×4 wavevectors, and the theory's delta function was given a standard deviation of 0.69 meV. The structure is frozen at every temperature. Anharmonicity and the long free paths of sound waves are left out.", "known_error": "It failed our check on 17 totals from laboratories, with a root-mean-square error of the logarithm of 44%, against 42% for a guess from one resistivity for all. Without one paper's three Fe–Sn films, whose values are indirect, those are 27 and 39%. By a split made afterwards, the seven non-magnetic ones, all bulk glasses of Zr or Pd, give 9 and 15%, but are too few to judge by. The electrons' part has the resistivity's error. In five non-magnetic glasses the vibrations' part was 0.4 to 0.8 of what the measured total leaves after the Wiedemann–Franz law. Only room temperature was compared.", "total_at_300_k_w_per_m_k": 5.03, "electrons_part_at_300_k_w_per_m_k": 4.34, "their_lorenz_number_v2_per_k2": 2.47e-08, "vibrations_part_at_300_k_w_per_m_k": 0.68, "total_by_temperature_w_per_m_k": {"100 K": 1.93, "150 K": 2.74, "200 K": 3.51, "250 K": 4.27, "300 K": 5.03, "400 K": 6.53, "500 K": 8.02, "600 K": 9.47}}, "thermopower": {"method": "The same Kubo–Greenwood sums, in r²SCAN without spin, by our plane-wave PAW DFT code.", "known_error": "It isn't converged in the mesh or the broadening, and halving or doubling that flipped its sign in about a third of 270 alloys. In three papers' nine glasses, eight of them based on Ca or Ga, its sign was right, and its root-mean-square error was 4 µV/K, against 6 for guessing zero. It didn't follow their changes with composition.", "at_300_k_microvolt_per_k": 0.5, "its_standard_error_over_the_cells": 3.0, "at_other_broadenings_microvolt_per_k": {"0.05 eV": 1.0, "0.2 eV": 0.7}}, "density_of_states": {"method": "Our sums over the same levels, in r²SCAN without spin, by our plane-wave PAW DFT code, each broadened by exp(−x²/s²) with s = 0.15 eV, and counting both spins.", "known_error": "It wasn't checked against measurements. A measured Sommerfeld coefficient is larger than the bare one, by the electrons' coupling to vibrations and spins.", "at_the_fermi_level_per_ev_and_atom": 0.37, "bare_sommerfeld_coefficient_mj_per_k2_and_mole_of_atoms": 0.88, "by_depth_below_the_fermi_level_per_ev_and_atom": {"0.5 eV": 0.44, "1 eV": 0.59, "1.5 eV": 0.94, "2 eV": 1.36, "2.5 eV": 1.71, "3 eV": 1.8, "3.5 eV": 1.82, "4 eV": 1.77, "4.5 eV": 1.41, "5 eV": 0.8, "5.5 eV": 0.49, "6 eV": 0.36, "6.5 eV": 0.26, "7 eV": 0.22, "7.5 eV": 0.15, "8 eV": 0.14}}, "thermodynamics": {"method": "Our harmonic sums over the modes of cells 1 and 2, in r²SCAN without spin, by our plane-wave PAW DFT code, at constant volume and with no part for electrons or spins.", "known_error": "They weren't checked against measurements. They leave out anharmonicity, expansion, the glass transition and the configurational entropy.", "heat_capacity_j_per_g_k": {"100 K": 0.228, "150 K": 0.31, "200 K": 0.361, "250 K": 0.396, "300 K": 0.419, "400 K": 0.448, "500 K": 0.464, "600 K": 0.474}, "vibrational_entropy_at_300_k_j_per_k_and_mole_of_atoms": 26.0, "zero_point_energy_mev_per_atom": 51.5}, "run_times": ["r²SCAN ground state and Kubo–Greenwood sums in our DFT code, 6 runs (99 to 101 atoms): 151 to 176 s each on 16 vCPUs (AMD EPYC).", "r²SCAN relaxation, perturbation theory and Allen–Feldman sums in our DFT code, 2 runs (99 to 101 atoms): 553 to 626 s each on 16 vCPUs (AMD EPYC)."]}